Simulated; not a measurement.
{"formula": "Ba4Zn2In", "space_group": "R-3m", "property": "orbital make-up of the electronic states", "method": {"name": "r²SCAN, with Löwdin's projections of the states", "program": "our DFT code", "known_error": "In our tests on 61 crystals, our DFT code and VASP agreed within 0.05 eV on a centre and 1 point on a share nine times in ten, but another choice of orbitals often changes a share by 10 to 60% of itself, and typically moves a centre by 0.1 eV, or by 0.3 for an early metal's d and 0.7 for a metal's p."}, "notes": ["Our DFT code projects the states on free atoms' orbitals, made orthogonal by Löwdin's method, and our own script averages over energy, so counts and shares are approximate."], "caution": "The crystal's structure or ground state is in some doubt; see the notes after the results.", "structure": {"cell": {"a": 5.876, "c": 28.537}, "sites": [["Ba", "6c", 0, 0, 0.1244], ["Ba", "6c", 0, 0, 0.3764], ["Zn", "6c", 0, 0, 0.2517], ["In", "3a", 0, 0, 0]], "relaxed_in": "r²SCAN", "starting_structure": "a calculated one from the Alexandria database"}, "values": {"filled_shells": null, "shares_at_the_fermi_level_percent": null}, "ground_state": {"method": "r²SCAN", "program": "our DFT code", "energy_above_hull_meV_per_atom": 73, "magnetic_order": "ferromagnetic", "kind_of_order_is_decided_in_this_method": false}, "notes_on_the_results": {"notes": ["A run for this analysis departs from the ground state's: a moment differs by 0.21 μB. So one of the two isn't converged, or they are in different states. For that reason its figures, which follow, don't count as the crystal's values. Filled states per atom, of the shells that this analysis covers, with their centre, and in brackets their mean energies around the 10% and the 90% mark: Ba 5p, 6.0 electrons at −14.40 eV (−14.79 to −14.01); Zn 3d, 10.0 electrons at −7.33 eV (−7.37 to −7.29); In 5s, 1.7 electrons at −4.95 eV (−5.56 to −3.23); In 5p, 3.4 electrons at −0.90 eV (−4.31 to −0.30). Energies are from the Fermi level, and states are counted down to −17 eV. A shell may have gaps between its marks, and a little weight in a distant band can pull either one far out.", "A run for this analysis departs from the ground state's: a moment differs by 0.21 μB. So one of the two isn't converged, or they are in different states. For that reason its figures, which follow, don't count as the crystal's values. States at the Fermi level, per eV and per atom of each element: Ba 5d 0.938, Zn 3d 0.004, In 5s 0.061 and In 5p 0.345. So the states there are 66% Ba 5d, 1% In 5s, 6% In 5p and 26% in other orbitals. The d shell of Ba is wide enough to take in part of its neighbours' states, so its share can be too high. All the states, of both spins, per eV and atom: 0.807 at the Fermi level. Below it they average 0.779 over 0.3 eV and 0.810 over 1.5 eV, and above it 0.935 and 0.936. Within 1.5 eV of the Fermi level, and averaged over about 0.1 eV, that density is highest (1.31) at +0.80 eV, and stays above half of that from −1.03 to +1.03 eV. It is lowest (0.38) at the lower end of that range.", "The remaining notes are on the crystal's structure and ground state.", "The magnetic order is undecided, since the lowest states are too close to rank with confidence. DFT often gives a metal weak moments that the real one lacks, so this one's may not be real."]}, "run_times": {"this_property": ["Our DFT code, r²SCAN single point with density of states, 8 runs (7 atoms, 13×13×13 k-mesh for the density of states, spin-polarised): from 72 s (7×7×7 k-mesh) to 2.5 min (11×11×11 k-mesh) on 16 vCPUs (AMD EPYC), summing to 15 min.", "Of these, the runs added for the analysis of the shells (methods run: r²SCAN) used 2.1 vCPU-hours.", "Of these, the runs added for the analysis of the Fermi level (methods run: r²SCAN) used 2.0 vCPU-hours.", "A calculation may also rest on runs that weren't added for it."]}}